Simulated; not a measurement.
{"formula": "In2AlCrSe6", "space_group": "C2/c", "property": "Bader charges", "method": {"name": "r²SCAN, with Bader's analysis of the density", "program": "our DFT code", "known_error": "In our tests on over 100 crystals, our DFT code's and VASP's mean charges of an element differed by 0.01 e in the median, and by about 0.3 e at most, in perchlorates, where our DFT code's match a calculation with all the electrons."}, "notes": ["A Bader charge is not an oxidation state: in a salt it's usually smaller, and in an alloy it also counts how the atoms share the space.", "Our own script averages the atoms' charges, and gives any maximum of the density on a bond between two like atoms of a non-metal or metalloid to those atoms.", "The remaining notes are on the crystal's structure and ground state.", "r²SCAN can choose the wrong magnetic order, or give one to a crystal that really has none."], "caution": "The crystal's structure or ground state is in some doubt; see the notes after the results.", "structure": {"cell": {"a": 12.681, "b": 11.6, "c": 6.72, "beta": 99.46}, "sites": [["In", "8f", 0.179, 0.0975, 0.2906], ["Al", "4e", 0, 0.7494, 0.25], ["Cr", "4e", 0, 0.4159, 0.25], ["Se", "8f", 0.1055, 0.4165, 0.614], ["Se", "8f", 0.1176, 0.2788, 0.0874], ["Se", "8f", 0.1302, 0.1046, 0.6455]], "relaxed_in": "r²SCAN", "starting_structure": "a calculated one from the Alexandria database"}, "values": {"mean_charges_e": {"In": 1.17, "Al": 2.23, "Cr": 1.28, "Se": -0.97}, "mean_basin_volumes_Å3": {"In": 20.7, "Al": 5.6, "Cr": 11.3, "Se": 30.9}}, "ground_state": {"method": "r²SCAN", "program": "our DFT code", "energy_above_hull_meV_per_atom": 78, "magnetic_order": "antiferromagnetic"}, "notes_on_the_results": {"notes": ["The remaining notes are on the crystal's structure and ground state.", "Without a U, the gap in r²SCAN of a compound with moments on an open d shell can be several times too narrow."]}, "run_times": {"this_property": ["Our DFT code, r²SCAN single point with Bader charges (40 atoms, 48 k-points, spin-polarised): 1.9 min on 16 vCPUs (AMD EPYC)."]}}